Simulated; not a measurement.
{"formula": "ZnSb2O4", "space_group": "P4_2/mbc", "property": "Bader charges", "method": {"name": "r²SCAN, with Bader's analysis of the density", "program": "our DFT code", "known_error": "In our tests on over 100 crystals, our DFT code's and VASP's mean charges of an element differed by 0.01 e in the median, and by about 0.3 e at most, in perchlorates, where our DFT code's match a calculation with all the electrons."}, "notes": ["A Bader charge is not an oxidation state: in a salt it's usually smaller, and in an alloy it also counts how the atoms share the space.", "Our own script averages the atoms' charges, and gives any maximum of the density on a bond between two like atoms of a non-metal or metalloid to those atoms.", "The values leave out spin–orbit coupling.", "The remaining notes are on the crystal's structure and ground state.", "The gap in r²SCAN is typically 20 to 30% too narrow, by our tests."], "caution": "The crystal's structure or ground state is in some doubt; see the notes after the results.", "values": {"mean_charges_e": {"Zn": 1.39, "Sb": 1.9, "O": -1.3}, "mean_basin_volumes_Å3": {"Zn": 8.7, "Sb": 22.6, "O": 13.8}}, "structure": {"cell": {"a": 8.559, "c": 5.949}, "sites": [["Zn", "4d", 0, 0.5, 0.25], ["Sb", "8h", 0.1633, 0.1782, 0], ["O", "8g", 0.1806, 0.6806, 0.25], ["O", "8h", 0.138, 0.4043, 0]], "relaxed_in": "r²SCAN", "starting_structure": "a measured one from the Crystallography Open Database"}, "ground_state": {"method": "r²SCAN", "program": "our DFT code", "energy_above_hull_meV_per_atom": 0, "magnetic_order": "none"}, "notes_on_the_results": {"notes": ["The remaining notes are on the crystal's structure and ground state.", "Learned potentials relaxed some other structures of this formula and put them higher, and DFT didn't calculate them, so one may still be lower."]}, "run_times": {"this_property": ["Our DFT code, r²SCAN single point with Bader charges (28 atoms, 90 k-points): 38 s on 4 vCPUs (AMD EPYC)."]}}